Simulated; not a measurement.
{"material": "CoAl(110) on Al₂O₃(100) (β-gallia structure)", "family": "metal films on oxides and halides", "design": {"metal": "CoAl(110)", "substrate": "theta-Al2O3(100)"}, "interface": "CoAl(110) on Al₂O₃(100) (β-gallia structure)", "metal_structure": "caesium chloride", "model": "A clean film on a clean face, at 0 K. It is strained to a common cell with at least six of its atoms to a layer, and never to a smaller one or a multiple of that, even where the two lattices match, so it usually meets the face at many different sites. The work of adhesion is the work to part them, or twice the metal's surface energy if that is less. The contact angle follows from it by the Young–Dupré equation.", "method": "r²SCAN+rVV10 with PAW at 450 eV, in the DFT code. The learned potential PET-MAD searched for the face's reconstruction and the film's placing, and DFT relaxed the lowest that it found, with the ceramic's lower half held and the film's outer layers rigid. There is no dipole correction. Each material's crystal and surface energy, and an insulator's band edges, were calculated once beforehand, and aren't among this design's timed runs.", "check_against_measurements": {"summary": "The work of adhesion was compared with published wetting, mostly read at second hand (Harding 1970, Ogino 1973, Li 1992, Gladkikh 2015, and others). Nearly all is of liquid drops, whose works were divided by 0.78, the median ratio of the liquids' measured tensions to the calculated surface energies. On 46 pairs, changes were 0.73 J/m² off, against 0.84 for predicting none, but changes of substrate alone were no better than predicting none, and Fe, Co and Ni on silica came out about 1 J/m² too low. So the least change is supported only for a change of metal. A single contact angle, fitted to all pairs, does better, at 0.60. Pairs that reacted in the laboratory were left out, though some are allowed here, such as Ti on MgO. The angle was not scored, and the height and the barrier are unchecked. Three pairs that were found later, on Y₂O₃ and BaTiO₃, were missed by 0.4 to 0.6 J/m², and leave those figures nearly as they are. Only 16 of the listed crystals were compared, so the rest are unchecked, as are films of Sb, Bi and compounds.", "properties": {"work of adhesion": {"bar": "missed, with an error in a change of 0.73 J/m² where at most 0.45 was allowed, and 73% of signs right where 80% were needed", "least_change_taken_as_resolved": "0.8 J/m²"}}, "failed": {"a work of adhesion's change between two substrates": "an error in a change of 0.68 J/m², against a bar of 0.45 and 0.60 for predicting no change"}}, "warnings": ["The film is perfectly ordered, and none of its elements is let gather at a face. Its contact angle is only formal."], "work_of_adhesion_J_per_m2": 0.47, "work_to_part_J_per_m2": 0.47, "work_to_part_before_sides_relax_J_per_m2": 0.96, "work_to_part_by_PET_MAD_J_per_m2": 0.15, "given_back_as_sides_relax_J_per_m2": {"film": 0.14, "ceramic": 0.34}, "contact_angle_degrees": 145, "metal_surface_energy_J_per_m2": 2.67, "ceramic_surface_energy_mean_of_both_faces_J_per_m2": 1.01, "first_layer_above_highest_ceramic_atom_angstrom": 2.4, "first_layer_to_nearest_ceramic_atom": {"Al–O": {"least_angstrom": 2.12, "mean_angstrom": 2.47, "film_atoms": 6, "film_atoms_near_the_least": 4, "near_means_within_angstrom": 0.35}, "Al–Al": {"least_angstrom": 2.98, "mean_angstrom": 3.08, "film_atoms": 6, "film_atoms_near_the_least": 6, "near_means_within_angstrom": 0.35}, "Co–O": {"least_angstrom": 3.08, "mean_angstrom": 3.23, "film_atoms": 6, "film_atoms_near_the_least": 6, "near_means_within_angstrom": 0.35}, "Co–Al": {"least_angstrom": 2.61, "mean_angstrom": 3.27, "film_atoms": 6, "film_atoms_near_the_least": 3, "near_means_within_angstrom": 0.35}}, "in_the_top_angstrom_of_a_cell_of_the_bare_face": "2 O and 2 Al", "area_angstrom2": 65.2, "film_principal_strains": [-0.0043, -0.0281], "angle_as_laid_between_film_shortest_in_plane_bond_and_face_shortest_repeat_degrees": 35.9, "k_mesh": [5, 2, 1], "electron_barrier_with_HSE06_edges_eV": 2.79, "ceramic_HSE06_gap_on_its_mesh_eV": 6.62, "barrier_range_over_the_middle_atoms_eV": 0.29, "barrier_definition": "The bulk's HSE06 conduction edge, lined up on the electrostatic potential at the slab's middle atoms, less the slab's r²SCAN+rVV10 Fermi level. The range is the span of those atoms' line-ups. That span is between single sites of a thin, relaxed slab, and isn't the mean's error. In 173 test designs the innermost atoms alone moved the mean by at most about 0.25 eV.", "bulk_HSE06_and_r2SCAN_edges_seconds_on_16_CPUs": 48, "crystals": ["Al₂O₃ is indexed in C2/m, with a = 11.780 Å, b = 2.905 Å, c = 5.611 Å, β = 104.1°, as DFT relaxed it. It started from the Crystallography Open Database's entry 1200005, which PET-MAD relaxed first.", "CoAl is indexed in Pm-3m, with a = 2.818 Å, as DFT relaxed it. It started from the Materials Project's entry mp-284, which PET-MAD relaxed first."], "structure_relaxed_by_PET_MAD": {"cell_angstrom": [[0.0, 5.611, 0.0], [-11.619, 0.0, 0.0], [0.0, 0.0, 29.165]], "elements": ["O", "O", "O", "O", "O", "O", "O", "O", "Al", "Al", "Al", "Al", "Al", "Al", "Al", "Al", "O", "O", "O", "O", "O", "O", "O", "O", "Al", "Al", "Al", "Al", "Al", "Al", "Al", "Al", "O", "O", "O", "O", "O", "O", "O", "O", "O", "O", "O", "O", "O", "O", "O", "O", "Al", "Al", "Al", "Al", "Al", "Al", "Al", "Al", "O", "O", "O", "O", "O", "O", "O", "O", "Al", "Al", "Al", "Al", "Al", "Al", "Al", "Al", "O", "O", "O", "O", "O", "O", "O", "O", "Al", "Al", "Al", "Al", "Al", "Al", "Co", "Co", "Co", "Co", "Co", "Co", "Al", "Al", "Al", "Al", "Al", "Al", "Co", "Co", "Co", "Co", "Co", "Co", "Al", "Al", "Al", "Al", "Al", "Al", "Co", "Co", "Co", "Co", "Co", "Co", "Al", "Al", "Al", "Al", "Al", "Al", "Co", "Co", "Co", "Co", "Co", "Co"], "positions_angstrom": [[-8.714, 2.686, 5.5], [-5.81, 2.686, 5.5], [-2.905, 2.686, 5.5], [0.0, 2.686, 5.5], [-8.714, 0.238, 5.529], [-5.81, 0.238, 5.529], [-2.905, 0.238, 5.529], [0.0, 0.238, 5.529], [-7.262, 1.467, 5.748], [-4.357, 1.467, 5.748], [-1.452, 1.467, 5.748], [-10.167, 1.467, 5.748], [-8.715, 4.261, 6.349], [-5.81, 4.261, 6.349], [-2.905, 4.261, 6.349], [-0.0, 4.261, 6.349], [-7.262, 4.24, 7.364], [-4.357, 4.24, 7.364], [-1.453, 4.24, 7.364], [-10.167, 4.24, 7.364], [-7.262, 1.496, 7.562], [-4.357, 1.496, 7.562], [-1.453, 1.496, 7.562], [-10.167, 1.496, 7.562], [-8.715, 1.459, 8.522], [-5.81, 1.459, 8.522], [-2.905, 1.459, 8.522], [-0.0, 1.459, 8.522], [-7.262, 4.338, 9.262], [-4.357, 4.338, 9.262], [-1.452, 4.338, 9.262], [-10.167, 4.338, 9.262], [-8.714, 5.516, 9.298], [-5.81, 5.516, 9.298], [-2.905, 5.516, 9.298], [0.0, 5.516, 9.298], [-8.714, 2.982, 9.436], [-5.81, 2.982, 9.436], [-2.905, 2.982, 9.436], [0.0, 2.982, 9.436], [-7.288, 4.174, 11.237], [-4.384, 4.156, 11.188], [-1.425, 4.157, 11.188], [-10.14, 4.174, 11.236], [-7.29, 1.633, 11.372], [-4.385, 1.645, 11.299], [-1.425, 1.646, 11.299], [-10.139, 1.632, 11.37], [-8.714, 2.825, 11.381], [-5.827, 2.816, 11.357], [-2.905, 2.805, 11.328], [0.018, 2.816, 11.357], [-7.296, 0.083, 12.196], [-4.393, 0.084, 12.076], [-1.415, 0.084, 12.076], [-10.13, 0.082, 12.195], [-8.714, 0.052, 13.275], [-5.818, 0.052, 13.126], [-2.904, 0.053, 12.98], [0.011, 0.052, 13.125], [-8.714, 2.916, 13.346], [-5.831, 2.917, 13.249], [-2.906, 2.918, 13.169], [0.023, 2.917, 13.248], [-7.238, 2.887, 14.288], [-4.338, 2.894, 14.17], [-1.472, 2.893, 14.167], [-10.191, 2.888, 14.289], [-8.714, 0.085, 15.236], [-5.69, 0.082, 14.994], [-2.904, 0.079, 14.788], [-0.119, 0.08, 14.993], [-7.174, 1.351, 15.213], [-4.293, 1.328, 14.974], [-1.516, 1.326, 14.969], [-10.256, 1.352, 15.215], [-7.164, 4.408, 15.248], [-4.29, 4.447, 15.007], [-1.518, 4.446, 15.004], [-10.262, 4.41, 15.246], [-10.582, 7.08, 17.339], [-6.844, 7.08, 17.346], [-14.524, 7.088, 17.673], [-10.577, 4.296, 17.318], [-6.851, 4.295, 17.314], [-14.523, 4.287, 17.671], [-12.534, 5.686, 17.74], [-8.715, 5.688, 17.852], [-4.894, 5.684, 17.74], [-12.543, 8.494, 17.77], [-8.715, 8.49, 17.864], [-4.883, 8.493, 17.77], [-12.568, 7.085, 19.661], [-8.715, 7.093, 19.713], [-4.861, 7.085, 19.661], [-12.568, 4.287, 19.662], [-8.714, 4.279, 19.711], [-4.861, 4.287, 19.662], [-10.642, 5.685, 19.671], [-6.786, 5.685, 19.672], [-14.524, 5.685, 19.719], [-10.649, 8.492, 19.664], [-6.78, 8.492, 19.664], [-14.524, 8.491, 19.716], [-10.651, 7.088, 21.673], [-6.778, 7.088, 21.673], [-14.524, 7.088, 21.673], [-10.651, 4.283, 21.673], [-6.778, 4.283, 21.673], [-14.524, 4.283, 21.673], [-12.588, 5.686, 21.673], [-8.715, 5.686, 21.673], [-4.842, 5.686, 21.673], [-12.588, 8.491, 21.673], [-8.715, 8.491, 21.673], [-4.842, 8.491, 21.673], [-12.588, 7.088, 23.665], [-8.715, 7.088, 23.665], [-4.842, 7.088, 23.665], [-12.588, 4.283, 23.665], [-8.715, 4.283, 23.665], [-4.842, 4.283, 23.665], [-10.651, 5.686, 23.665], [-6.778, 5.686, 23.665], [-14.524, 5.686, 23.665], [-10.651, 8.491, 23.665], [-6.778, 8.491, 23.665], [-14.524, 8.491, 23.665]]}, "structure_relaxed_by_DFT": {"cell_angstrom": [[0.0, 5.611, 0.0], [-11.619, 0.0, 0.0], [0.0, 0.0, 29.165]], "elements": ["O", "O", "O", "O", "O", "O", "O", "O", "Al", "Al", "Al", "Al", "Al", "Al", "Al", "Al", "O", "O", "O", "O", "O", "O", "O", "O", "Al", "Al", "Al", "Al", "Al", "Al", "Al", "Al", "O", "O", "O", "O", "O", "O", "O", "O", "O", "O", "O", "O", "O", "O", "O", "O", "Al", "Al", "Al", "Al", "Al", "Al", "Al", "Al", "O", "O", "O", "O", "O", "O", "O", "O", "Al", "Al", "Al", "Al", "Al", "Al", "Al", "Al", "O", "O", "O", "O", "O", "O", "O", "O", "Al", "Al", "Al", "Al", "Al", "Al", "Co", "Co", "Co", "Co", "Co", "Co", "Al", "Al", "Al", "Al", "Al", "Al", "Co", "Co", "Co", "Co", "Co", "Co", "Al", "Al", "Al", "Al", "Al", "Al", "Co", "Co", "Co", "Co", "Co", "Co", "Al", "Al", "Al", "Al", "Al", "Al", "Co", "Co", "Co", "Co", "Co", "Co"], "positions_angstrom": [[-8.714, 2.686, 5.5], [-5.81, 2.686, 5.5], [-2.905, 2.686, 5.5], [0.0, 2.686, 5.5], [-8.714, 0.238, 5.529], [-5.81, 0.238, 5.529], [-2.905, 0.238, 5.529], [0.0, 0.238, 5.529], [-7.262, 1.467, 5.748], [-4.357, 1.467, 5.748], [-1.452, 1.467, 5.748], [-10.167, 1.467, 5.748], [-8.715, 4.261, 6.349], [-5.81, 4.261, 6.349], [-2.905, 4.261, 6.349], [-0.0, 4.261, 6.349], [-7.262, 4.24, 7.364], [-4.357, 4.24, 7.364], [-1.453, 4.24, 7.364], [-10.167, 4.24, 7.364], [-7.262, 1.496, 7.562], [-4.357, 1.496, 7.562], [-1.453, 1.496, 7.562], [-10.167, 1.496, 7.562], [-8.715, 1.459, 8.522], [-5.81, 1.459, 8.522], [-2.905, 1.459, 8.522], [-0.0, 1.459, 8.522], [-7.262, 4.338, 9.262], [-4.357, 4.338, 9.262], [-1.452, 4.338, 9.262], [-10.167, 4.338, 9.262], [-8.714, 5.516, 9.298], [-5.81, 5.516, 9.298], [-2.905, 5.516, 9.298], [0.0, 5.516, 9.298], [-8.714, 2.982, 9.436], [-5.81, 2.982, 9.436], [-2.905, 2.982, 9.436], [0.0, 2.982, 9.436], [-7.286, 4.172, 11.222], [-4.378, 4.156, 11.176], [-1.432, 4.156, 11.176], [-10.143, 4.172, 11.222], [-7.288, 1.63, 11.353], [-4.379, 1.641, 11.279], [-1.431, 1.641, 11.279], [-10.142, 1.63, 11.353], [-8.715, 2.822, 11.388], [-5.823, 2.812, 11.362], [-2.905, 2.802, 11.336], [0.013, 2.812, 11.362], [-7.3, 0.083, 12.188], [-4.386, 0.085, 12.069], [-1.424, 0.085, 12.069], [-10.13, 0.083, 12.188], [-8.715, 0.05, 13.257], [-5.815, 0.052, 13.098], [-2.905, 0.055, 12.98], [0.005, 0.052, 13.098], [-8.715, 2.916, 13.317], [-5.824, 2.916, 13.227], [-2.905, 2.916, 13.166], [0.014, 2.916, 13.227], [-7.235, 2.889, 14.26], [-4.34, 2.897, 14.169], [-1.471, 2.897, 14.169], [-10.195, 2.889, 14.26], [-8.715, 0.087, 15.239], [-5.704, 0.083, 14.941], [-2.905, 0.083, 14.792], [-0.106, 0.083, 14.941], [-7.167, 1.35, 15.18], [-4.304, 1.326, 14.966], [-1.506, 1.326, 14.966], [-10.263, 1.35, 15.18], [-7.159, 4.409, 15.22], [-4.302, 4.454, 14.998], [-1.508, 4.454, 14.998], [-10.271, 4.409, 15.22], [-10.589, 7.055, 17.355], [-6.84, 7.055, 17.356], [-14.524, 7.09, 17.734], [-10.58, 4.317, 17.32], [-6.85, 4.317, 17.32], [-14.524, 4.281, 17.734], [-12.544, 5.684, 17.76], [-8.715, 5.69, 17.852], [-4.885, 5.684, 17.76], [-12.535, 8.493, 17.781], [-8.715, 8.488, 17.864], [-4.894, 8.493, 17.781], [-12.571, 7.085, 19.688], [-8.715, 7.09, 19.727], [-4.858, 7.085, 19.688], [-12.572, 4.286, 19.689], [-8.715, 4.282, 19.723], [-4.858, 4.286, 19.689], [-10.653, 5.685, 19.692], [-6.776, 5.685, 19.692], [-14.524, 5.686, 19.755], [-10.654, 8.492, 19.667], [-6.776, 8.492, 19.667], [-14.524, 8.491, 19.746], [-10.651, 7.088, 21.701], [-6.778, 7.088, 21.701], [-14.524, 7.088, 21.701], [-10.651, 4.283, 21.701], [-6.778, 4.283, 21.701], [-14.524, 4.283, 21.701], [-12.588, 5.686, 21.701], [-8.715, 5.686, 21.701], [-4.842, 5.686, 21.701], [-12.588, 8.491, 21.701], [-8.715, 8.491, 21.701], [-4.842, 8.491, 21.701], [-12.588, 7.088, 23.693], [-8.715, 7.088, 23.693], [-4.842, 7.088, 23.693], [-12.588, 4.283, 23.693], [-8.715, 4.283, 23.693], [-4.842, 4.283, 23.693], [-10.651, 5.686, 23.693], [-6.778, 5.686, 23.693], [-14.524, 5.686, 23.693], [-10.651, 8.491, 23.693], [-6.778, 8.491, 23.693], [-14.524, 8.491, 23.693]]}, "run_times": ["search of a film's placings with PET-MAD (128 atoms): 62 s on 16 vCPUs (Intel Xeon).", "r²SCAN+rVV10 relaxation of a slab, 5 runs (48 to 128 atoms): 32 to 303 s each on 16 vCPUs (AMD EPYC, Intel Xeon).", "r²SCAN+rVV10 levels of a slab (128 atoms): 62 s on 16 vCPUs (AMD EPYC)."]}